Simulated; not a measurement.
{"formula": "Ba2YbCu4O8", "space_group": "Cmmm", "property": "relaxed structure and formation energy", "method": {"name": "r²SCAN", "program": "dft", "known_error": "On oxides and halides in our tests, it missed measured formation enthalpies by 0.07 eV per atom and volumes by 1% on average."}, "notes": ["A learned potential took the relaxation's first steps, and DFT finished it. No distortion of lower symmetry was looked for, except any that an order of spins or orbitals brings, so the crystal may be unstable against one.", "The hull is built from a list of measured and predicted phases of these elements, in the same method. Most of those were relaxed by a learned potential and then loosely by DFT, which in a few left the potential's cell as it was.", "In our tests the cohesive energies of 22 transition metals missed by 0.4 eV per atom on average, and a compound carries its elements' errors in proportion.", "The states at the Fermi level are averaged over about 0.1 eV.", "A label such as Cu1 counts that element's sites, in the structure's order.", "The formation energy is relative to bcc Ba, fcc Yb, fcc Cu and O₂ molecules.", "Our list of phases has no other structure of this formula, so none was compared.", "r²SCAN binds trivalent Yb too weakly, by about 0.6 eV for each Yb atom beyond its usual error, and divalent YbCl₂ by 0.4, in our tests against measurement. It also puts Yb's filled 4f levels too high, which narrows the gap of a compound of divalent Yb or closes it. r²SCAN binds monovalent Cu in oxides too weakly against divalent Cu and the metal, by about 0.1 eV for each Cu atom in our test against measurement. So it makes Cu₂O unstable against CuO and Cu, though the real one is stable.", "r²SCAN can give a metal moments that are too large, or that the real one lacks, and can choose the wrong order."], "caution": "Some of these results are doubtful; see the notes after them.", "values": {"formation_energy_eV_per_atom": -1.83, "energy_above_hull_meV_per_atom": 0, "cohesive_energy_eV_per_atom": 4.79, "band_gap_eV": 0.0, "states_at_fermi_level_per_eV_per_atom": 0.16, "unenhanced_sommerfeld_coefficient_mJ_per_K2_per_mol_of_atoms": 0.37, "density_g_per_cm3": 6.9, "volume_Å3_per_atom": 13.32, "magnetic_order": "antiferromagnetic", "kind_of_order_is_decided_in_this_method": true, "net_moment_μB_per_formula_unit": 0.0, "dimensions_of_bonding": 3, "is_polar": false, "nearest_neighbours_Å": {"Cu–O": 1.82, "Yb–O": 2.37, "Ba–O": 2.73}, "neighbours": {"Ba": "10 O (4 at 2.73, 4 at 2.95 and 2 at 2.97 Å)", "Yb": "8 O (4 at 2.37 and 4 at 2.38 Å) [YbO₈ cube]", "Cu1": "4 O (1 at 1.82, 1 at 1.87 and 2 at 1.93 Å) [CuO₄ square, angles 86 to 94°]", "Cu2": "5 O (4 at 1.93 and 1 at 2.33 Å) [CuO₅ square pyramid]", "O1 and O2": "2 Cu at 1.93 Å (167° apart), 2 Yb at 2.37 to 2.38 Å and 2 Ba at 2.95 Å", "O3": "3 Cu (1 at 1.87 and 2 at 1.93 Å) and 2 Ba at 2.97 Å", "O4": "2 Cu at 1.82 and 2.33 Å (180° apart) and 4 Ba at 2.73 Å"}, "shortest_distances_of_other_pairs_Å": {"Cu–Cu": 2.79, "Yb–Cu": 3.16, "Ba–Cu": 3.39, "Ba–Yb": 3.64, "Ba–Ba": 3.84, "Yb–Yb": 3.84}, "lowest_mixture_of_other_formulas": [{"formula": "Ba4YbCu3O9", "space_group": "Pm-3n", "share_of_atoms": 0.378, "formation_energy_eV_per_atom": -2.213, "structure_is_from": "the Materials Project"}, {"formula": "CuO", "space_group": "C2/c", "share_of_atoms": 0.267, "formation_energy_eV_per_atom": -0.771, "structure_is_from": "the Materials Project"}, {"formula": "Ba2Cu3O6", "space_group": "P2/m", "share_of_atoms": 0.244, "formation_energy_eV_per_atom": -1.609, "structure_is_from": "Alexandria"}, {"formula": "Yb2O3", "space_group": "Ia-3", "share_of_atoms": 0.111, "formation_energy_eV_per_atom": -3.469, "structure_is_from": "the Materials Project"}], "energy_above_that_mixture_meV_per_atom": -9}, "structure": {"cell": {"a": 3.843, "b": 27.066, "c": 3.841}, "sites": [["Ba", "4i", 0, 0.1344, 0], ["Yb", "2a", 0, 0, 0], ["Cu", "4j", 0, 0.2873, 0.5], ["Cu", "4j", 0, 0.4404, 0.5], ["O", "4i", 0, 0.4482, 0], ["O", "4j", 0, 0.0515, 0.5], ["O", "4j", 0, 0.2182, 0.5], ["O", "4j", 0, 0.3545, 0.5]], "relaxed_in": "r²SCAN", "before_relaxation": {"source": "a calculated one from the Materials Project", "space_group": "Cmmm", "cell": {"a": 3.832, "b": 27.894, "c": 3.864}, "sites": [["Ba", "4i", 0, 0.1304, 0], ["Yb", "2a", 0, 0, 0], ["Cu", "4j", 0, 0.2878, 0.5], ["Cu", "4j", 0, 0.4428, 0.5], ["O", "4i", 0, 0.4465, 0], ["O", "4j", 0, 0.0529, 0.5], ["O", "4j", 0, 0.2201, 0.5], ["O", "4j", 0, 0.3533, 0.5]]}}, "notes_on_the_results": {"notes": ["Through its 10 O, Ba shares faces with 4 Ba, 1 Yb and 4 Cu, edges with 4 Cu, and corners with 4 Ba, 4 Yb and 2 Cu. Through its 8 O, Yb shares faces with 2 Ba, edges with 4 Yb and 8 Cu, and corners with 8 Ba. Through its 4 O, Cu1 shares edges with 4 Ba and 2 Cu, and corners with 2 Ba and 3 Cu (Cu–O–Cu 171 to 180°). Through its 5 O, Cu2 shares faces with 4 Ba, edges with 4 Yb, and corners with 5 Cu (Cu–O–Cu 167 to 180°).", "The relaxed crystal is itself among the listed phases, one from the Materials Project, and the Materials Project or the COD lists a sample in its space group.", "Its bands and formation energy have no values with spin–orbit coupling, since the further runs for that didn't find the crystal's magnetic state again. Those runs have no gap, with the coupling or without it.", "With an open 4f shell on Yb, the crystal may really have a gap: in our tests r²SCAN left none in NaYbS₂, to which HSE06 gave 2.2 eV."]}, "run_times": {"relaxation_and_ground_state": ["r²SCAN single point, 9 runs (15 atoms): from 33 s (140 k-points, light settings) to 5.2 min (140 k-points, spin-polarised, light settings) on 4 vCPUs (AMD EPYC), summing to 24 min.", "r²SCAN single point, 10 runs (spin-polarised): from 33 s (15 atoms, 180 k-points, light settings) to 9.9 min (15 atoms, 448 k-points) on 16 vCPUs (AMD EPYC), summing to 28 min.", "r²SCAN single point (30 atoms, 242 k-points, spin-polarised): 4.7 min on 32 vCPUs (AMD EPYC).", "r²SCAN relaxation, 3 runs (spin-polarised): from 4.1 min (15 atoms, 196 k-points, 8 steps) to 17 min (30 atoms, 242 k-points, 6 steps) on 16 vCPUs (AMD EPYC), summing to 27 min.", "r²SCAN single point with band energies (30 atoms, 242 k-points, bands at 164 k-points, spin-polarised): 11 min on 16 vCPUs (AMD EPYC).", "r²SCAN single point with density of states (30 atoms, 48 k-points, 384-point k-mesh for the density of states, spin-polarised): 2.6 min on 16 vCPUs (AMD EPYC).", "r²SCAN+SOC single point with density of states, with its SCF unconverged (30 atoms, 48 k-points, 384-point k-mesh for the density of states): 23 min on 16 vCPUs (AMD EPYC).", "r²SCAN+SOC single point with density of states (30 atoms, 48 k-points, 384-point k-mesh for the density of states): 35 min on 32 vCPUs (AMD EPYC).", "Together these used 47 vCPU-hours."]}}